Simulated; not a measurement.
{"formula": "AgAsS3", "space_group": "Pnma", "property": "refractive index and optical absorption", "method": {"name": "r²SCAN+rVV10 by independent particles, moved to HSE06's gap, without excitons, local fields, phonons or spin–orbit coupling", "program": "dft", "known_error": "In our tests on 54 crystals with direct gaps over 1.2 eV, it missed the refractive index measured below the gap by 3% on average, while Abbe numbers were about a quarter too high, and absorption near the edge was often only half the measured."}, "notes": ["Local fields would lower the index and the absorption most for light polarised perpendicular to its layers. In our tests on four layered semiconductors, that index less the one within the layers was 0.2 to 0.6 too high, so a large birefringence may be half the real one, and a small one many times too small or of the wrong sign.", "The onsets share the error of HSE06's gap. In our tests on 80 compounds of Cu or Ag, HSE06 missed the measured gap by 0.35 eV on average, and was usually too narrow.", "Coordinates of k are in the reciprocal axes of the conventional cell.", "The remaining notes are on the crystal's structure and ground state.", "r²SCAN+rVV10 puts Cu's and Ag's filled d levels too high, so such a compound's gap is typically 0.6 to 1.1 eV too narrow, and can close."], "caution": "The crystal's structure or ground state is in some doubt; see the notes after the results.", "structure": {"cell": {"a": 11.122, "b": 6.992, "c": 6.248}, "sites": [["Ag", "4a", 0, 0, 0], ["As", "4c", 0.1878, 0.25, 0.4345], ["S", "4c", 0.1427, 0.25, 0.0878], ["S", "8d", 0.0874, 0.5112, 0.5598]], "relaxed_in": "r²SCAN+rVV10", "starting_structure": "a calculated one from the Alexandria database"}, "values": {"refractive_index_at_long_wavelengths": 2.56, "electronic_permittivity": 6.55, "refractive_index_at_589_nm": 2.93, "refractive_index_at_589_nm_by_polarisation": {"along a": 2.89, "along b": 3.1, "along c": 2.79}, "birefringence_at_long_wavelengths": 0.097, "birefringence_at_589_nm": 0.314, "abbe_number": null, "onset_of_direct_absorption_at_1_per_μm_eV": 2.13, "onset_above_band_gap_eV": 0.05, "onset_of_direct_absorption_at_10_per_μm_eV": 2.69, "direct_absorption_at_589_nm_per_μm": 0, "efficiency_of_an_ideal_solar_cell_0.5_μm_thick_by_direct_absorption_percent": 19.0}, "ground_state": {"method": "r²SCAN+rVV10", "program": "dft", "energy_above_hull_meV_per_atom": 133, "magnetic_order": "none"}, "notes_on_the_results": {"notes": ["Every transition is moved up by 0.71 eV, which makes the least direct gap 2.11 eV, as in HSE06. The band gap in HSE06 is 2.07 eV, and without phonons nothing is absorbed between the two.", "The transition across r²SCAN+rVV10's least direct gap, at a point near k = (0, 0, 0.22), is weak: its Kane energy 2|p|²/m is 0.15 eV, as a mean over polarisations (0.45 along a, 0.00 along b and 0.00 along c). The first transition at that point whose mean Kane energy is 1 eV or more lies 1.10 eV higher.", "Some polarisation reaches 1 per μm at 2.11 eV, and at 2.42 eV all of them do, a spread of 0.31 eV. By axis, it is first reached at 2.11 eV along a, 2.18 eV along b and 2.42 eV along c.", "Up to 9 eV, the mean ε₂, smoothed by 0.1 eV, has peaks of 8.4 at 5.1 eV and 7.2 at 6.1 eV.", "The mean index rises by 0.1859 from 656 to 486 nm, for an Abbe number of 10.4, which doesn't count, since the crystal absorbs at or near those wavelengths.", "Sunlight (AM1.5G) offers 13.0 mA/cm² above the band gap of 2.07 eV, of which a film 500 nm thick on a mirror, with no reflection at its front, absorbs 11.7. With only the radiative loss of a perfect absorber with that gap, a film's efficiency would be 19.0%.", "The remaining notes are on the crystal's structure and ground state.", "Another structure of this formula, one built by analogy in space group C2/m, lies 30 meV per atom below the crystal."]}, "run_times": {"this_property": ["HSE06 single point with band energies (20 atoms, 32 k-points, bands at 4 k-points): 25 s on 32 vCPUs (AMD EPYC).", "r²SCAN+rVV10 single point with independent-particle optics (20 atoms, 36 k-points, 18-point k-mesh for the optics, 193 bands, k·p interpolation between the k-points): 85 s on 4 vCPUs (AMD EPYC).", "r²SCAN+rVV10 single point with independent-particle optics (20 atoms, 36 k-points, 1 k-point for the optics, 30 empty bands): 43 s on 4 vCPUs (AMD EPYC).", "Together these used 22 vCPU-minutes."]}}